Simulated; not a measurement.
{"formula": "Ca2B8O13(OH)2", "space_group": "P-1", "property": "electric field gradients and quadrupole couplings", "method": {"name": "r²SCAN", "program": "dft", "known_error": "In our tests on 74 crystals, 83 quadrupole couplings of various elements lay typically 10% from the measured ones, and within 25% four times in five, though small ones can be far off."}, "notes": ["The gradients are for atoms at rest. Vzz is the tensor's principal value of largest size. A coupling is the size of eQVzz/h, for the isotope's tabulated quadrupole moment Q (Stone, IAEA, INDC(NDS)-0833, 2021). A site's number counts its element's sites in the structure's order.", "Our tests had no ²H. Where water or a CH₃, NH₃ or NH₄ group turns, a measured coupling is an average, and can be far smaller.", "The remaining notes are on the crystal's structure and ground state.", "The gap in r²SCAN is typically 20 to 30% too narrow, by our tests."], "caution": "Some of these results are doubtful; see the notes after them.", "values": {"sites": {"Ca1": {"Vzz_1e21_V_per_m2": -2.22, "asymmetry": 0.59, "isotope": "43Ca", "quadrupole_coupling_size_MHz": 2.19, "highest_NQR_line_MHz": 0.453}, "Ca2": {"Vzz_1e21_V_per_m2": -2.31, "asymmetry": 0.91, "isotope": "43Ca", "quadrupole_coupling_size_MHz": 2.28, "highest_NQR_line_MHz": 0.445}, "H1": {"Vzz_1e21_V_per_m2": 4.01, "asymmetry": 0.07, "isotope": "2H", "quadrupole_coupling_size_MHz": 0.277, "highest_NQR_line_MHz": 0.213}, "H2": {"Vzz_1e21_V_per_m2": 3.75, "asymmetry": 0.09, "isotope": "2H", "quadrupole_coupling_size_MHz": 0.259, "highest_NQR_line_MHz": 0.2}, "B1": {"Vzz_1e21_V_per_m2": -0.5, "asymmetry": 0.64, "Vzz_axis": "at 45° to its shortest bond (to O)", "isotope": "11B", "quadrupole_coupling_size_MHz": 0.492, "highest_NQR_line_MHz": 0.262}, "B2": {"Vzz_1e21_V_per_m2": 2.54, "asymmetry": 0.27, "Vzz_axis": "at 90° to its shortest bond (to O)", "isotope": "11B", "quadrupole_coupling_size_MHz": 2.49, "highest_NQR_line_MHz": 1.26}, "B3": {"Vzz_1e21_V_per_m2": -0.65, "asymmetry": 0.54, "Vzz_axis": "towards a neighbouring O", "isotope": "11B", "quadrupole_coupling_size_MHz": 0.635, "highest_NQR_line_MHz": 0.332}, "B4": {"Vzz_1e21_V_per_m2": -0.45, "asymmetry": 0.94, "Vzz_axis": "at 29° to its shortest bond (to O)", "isotope": "11B", "quadrupole_coupling_size_MHz": 0.444, "highest_NQR_line_MHz": 0.253}, "B5": {"Vzz_1e21_V_per_m2": 2.46, "asymmetry": 0.32, "Vzz_axis": "at 90° to its shortest bond (to O)", "isotope": "11B", "quadrupole_coupling_size_MHz": 2.41, "highest_NQR_line_MHz": 1.23}, "B6": {"Vzz_1e21_V_per_m2": 2.52, "asymmetry": 0.05, "Vzz_axis": "at 87° to its shortest bond (to O)", "isotope": "11B", "quadrupole_coupling_size_MHz": 2.48, "highest_NQR_line_MHz": 1.24}, "B7": {"Vzz_1e21_V_per_m2": 0.179, "asymmetry": 0.58, "Vzz_axis": "at 80° to its shortest bond (to O)", "isotope": "11B", "quadrupole_coupling_size_MHz": 0.176, "highest_NQR_line_MHz": 0.093}, "B8": {"Vzz_1e21_V_per_m2": 2.73, "asymmetry": 0.16, "Vzz_axis": "at 89° to its shortest bond (to O)", "isotope": "11B", "quadrupole_coupling_size_MHz": 2.68, "highest_NQR_line_MHz": 1.34}, "O1": {"Vzz_1e21_V_per_m2": 7.83, "asymmetry": 0.28, "isotope": "17O", "quadrupole_coupling_size_MHz": 4.85, "highest_NQR_line_MHz": 1.43}, "O2": {"Vzz_1e21_V_per_m2": 8.95, "asymmetry": 0.51, "isotope": "17O", "quadrupole_coupling_size_MHz": 5.54, "highest_NQR_line_MHz": 1.59}, "O3": {"Vzz_1e21_V_per_m2": 7.62, "asymmetry": 0.63, "isotope": "17O", "quadrupole_coupling_size_MHz": 4.71, "highest_NQR_line_MHz": 1.33}, "O4": {"Vzz_1e21_V_per_m2": 8.04, "asymmetry": 0.37, "isotope": "17O", "quadrupole_coupling_size_MHz": 4.98, "highest_NQR_line_MHz": 1.46}, "O5": {"Vzz_1e21_V_per_m2": 11.8, "asymmetry": 0.66, "isotope": "17O", "quadrupole_coupling_size_MHz": 7.29, "highest_NQR_line_MHz": 2.04}, "O6": {"Vzz_1e21_V_per_m2": 11.5, "asymmetry": 0.77, "isotope": "17O", "quadrupole_coupling_size_MHz": 7.11, "highest_NQR_line_MHz": 1.96}, "O7": {"Vzz_1e21_V_per_m2": 9.63, "asymmetry": 0.57, "isotope": "17O", "quadrupole_coupling_size_MHz": 5.96, "highest_NQR_line_MHz": 1.69}, "O8": {"Vzz_1e21_V_per_m2": 8.86, "asymmetry": 0.14, "isotope": "17O", "quadrupole_coupling_size_MHz": 5.48, "highest_NQR_line_MHz": 1.64}, "O9": {"Vzz_1e21_V_per_m2": 9.42, "asymmetry": 0.95, "isotope": "17O", "quadrupole_coupling_size_MHz": 5.83, "highest_NQR_line_MHz": 1.55}, "O10": {"Vzz_1e21_V_per_m2": 8.67, "asymmetry": 0.37, "isotope": "17O", "quadrupole_coupling_size_MHz": 5.37, "highest_NQR_line_MHz": 1.57}, "O11": {"Vzz_1e21_V_per_m2": 7.96, "asymmetry": 0.35, "isotope": "17O", "quadrupole_coupling_size_MHz": 4.93, "highest_NQR_line_MHz": 1.44}, "O12": {"Vzz_1e21_V_per_m2": 8.43, "asymmetry": 0.17, "isotope": "17O", "quadrupole_coupling_size_MHz": 5.22, "highest_NQR_line_MHz": 1.56}, "O13": {"Vzz_1e21_V_per_m2": 7.92, "asymmetry": 0.48, "isotope": "17O", "quadrupole_coupling_size_MHz": 4.9, "highest_NQR_line_MHz": 1.41}, "O14": {"Vzz_1e21_V_per_m2": 8.77, "asymmetry": 0.11, "isotope": "17O", "quadrupole_coupling_size_MHz": 5.43, "highest_NQR_line_MHz": 1.63}, "O15": {"Vzz_1e21_V_per_m2": 8.89, "asymmetry": 0.13, "isotope": "17O", "quadrupole_coupling_size_MHz": 5.5, "highest_NQR_line_MHz": 1.64}}}, "structure": {"cell": {"a": 6.419, "b": 9.333, "c": 10.029, "alpha": 116.96, "beta": 90.79, "gamma": 99.08}, "sites": [["Ca", "2i", 0.0137, 0.176, 0.2196], ["Ca", "2i", 0.3262, 0.1833, 0.6699], ["H", "2i", 0.3265, 0.1421, 1.0036], ["H", "2i", 0.3393, 0.3616, 0.9911], ["B", "2i", 0.0682, 0.1921, 0.9218], ["B", "2i", 0.0811, 0.4036, 0.6272], ["B", "2i", 0.2286, 0.8278, 0.472], ["B", "2i", 0.247, 0.9411, 0.2798], ["B", "2i", 0.2653, 0.532, 0.3437], ["B", "2i", 0.2887, 0.7395, 0.0212], ["B", "2i", 0.4206, 0.6097, 0.7604], ["B", "2i", 0.4399, 0.8419, 0.6886], ["O", "2i", 0.0015, 0.2398, 0.5529], ["O", "2i", 0.0262, 0.9179, 0.2297], ["O", "2i", 0.0496, 0.4846, 0.3495], ["O", "2i", 0.0926, 0.7464, 0.9722], ["O", "2i", 0.1767, 0.0957, 0.9798], ["O", "2i", 0.2202, 0.3207, 0.9146], ["O", "2i", 0.2795, 0.9533, 0.4274], ["O", "2i", 0.2879, 0.4469, 0.6781], ["O", "2i", 0.2991, 0.908, 0.6356], ["O", "2i", 0.3387, 0.7236, 0.721], ["O", "2i", 0.3479, 0.1022, 0.2863], ["O", "2i", 0.3504, 0.6926, 0.3938], ["O", "2i", 0.3555, 0.8119, 0.1718], ["O", "2i", 0.3626, 0.4024, 0.2808], ["O", "2i", 0.4313, 0.6687, 0.923]], "relaxed_in": "r²SCAN", "starting_structure": "a measured one from the Crystallography Open Database"}, "ground_state": {"method": "r²SCAN", "program": "dft", "energy_above_hull_meV_per_atom": 0, "magnetic_order": "none"}, "notes_on_the_results": {"notes": ["By Löwdin's projections, B2's p orbital along the axis of Vzz holds 0.51 electrons, and the two across it 0.62 each on average; B6's p orbital along the axis of Vzz holds 0.51 electrons, and the two across it 0.61 each on average; B8's p orbital along the axis of Vzz holds 0.49 electrons, and the two across it 0.63 each on average. These counts move charge from anions to cations, so they compare only between sites with like neighbours, and to about 0.03 electron. In our tests an imbalance of under 0.2 electron followed the gradient poorly.", "Where the asymmetry is near 1, Vzz's sign and axis say little."]}, "run_times": {"this_property": ["r²SCAN single point with electric field gradients (54 atoms, 80 k-points): 26 s on 16 vCPUs (AMD EPYC).", "r²SCAN single point (54 atoms, 80 k-points): 47 s on 16 vCPUs (AMD EPYC).", "Together these used 19 vCPU-minutes."]}}